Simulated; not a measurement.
{"formula": "(NH4)2MoO4", "space_group": "C2/m", "property": "spin–orbit splittings at the band edges", "method": {"name": "r²SCAN with spin–orbit coupling", "program": "dft", "known_error": "In our tests on 11 semiconductors with no atom heavier than tellurium, r²SCAN's split-off energies were typically 5% under the measured ones (in Carrier and Wei, arXiv:cond-mat/0403409), while its gaps are usually too narrow, and its spin splittings have had only one test against measurement (Sakano et al., arXiv:1205.3005)."}, "notes": ["The bands, and so the gap, were made self-consistent with spin–orbit coupling, with no atom moved.", "The crystal has an inversion, which with time reversal keeps every level twofold, so no band's spins are split.", "Coordinates of k are in the reciprocal axes of the conventional cell.", "The remaining notes are on the crystal's structure and ground state.", "In a crystal of molecules, the gap in r²SCAN+rVV10 was typically 35 to 45% narrower than by G₀W₀ in our tests."], "values": {"r²SCAN_gap_without_the_coupling_eV": 4.86, "r²SCAN_gap_with_the_coupling_eV": 4.86, "valence_top_at": "zone-boundary point k = (1, 0, −0.5)", "conduction_bottom_at": "Γ", "valence_spin_splitting_meV": 0, "valence_spin_splitting_coefficient_α_eV_Å": 0, "conduction_spin_splitting_meV": 0, "conduction_spin_splitting_coefficient_α_eV_Å": 0}, "structure": {"cell": {"a": 12.609, "b": 6.515, "c": 7.641, "beta": 117.53}, "sites": [["N", "4i", 0.0214, 0, 0.2684], ["N", "4i", 0.3323, 0, 0.7616], ["H", "4i", 0.0787, 0, 0.2056], ["H", "4i", 0.0652, 0, 0.8452], ["H", "4i", 0.3599, 0, 0.9126], ["H", "4i", 0.4087, 0, 0.7441], ["H", "8j", 0.0401, 0.1273, 0.3586], ["H", "8j", 0.2211, 0.3743, 0.3049], ["Mo", "4i", 0.3337, 0, 0.2775], ["O", "4i", 0.1821, 0, 0.0947], ["O", "4i", 0.4302, 0, 0.1677], ["O", "8j", 0.1419, 0.2791, 0.5746]], "relaxed_in": "r²SCAN+rVV10", "starting_structure": "a calculated one from the Materials Project"}, "ground_state": {"method": "r²SCAN+rVV10", "program": "dft", "energy_above_hull_meV_per_atom": 0, "magnetic_order": "none"}, "notes_on_the_results": {"notes": ["Without the coupling, neither edge is a threefold level that lies clear of the other bands, so no split-off energy is given."]}, "run_times": {"this_property": ["r²SCAN single point (30 atoms, 36 k-points): 11 s on 4 vCPUs (AMD EPYC).", "r²SCAN single point (30 atoms, 144 k-points): 9 s on 16 vCPUs (AMD EPYC).", "r²SCAN single point with band energies, 3 runs (30 atoms, 36 k-points): from 6 s (bands at 29 k-points) to 8 s (bands at 79 k-points) on 16 vCPUs (AMD EPYC), summing to 20 s.", "r²SCAN+SOC single point with band energies (30 atoms, 36 k-points, with a search for the band edges over many further k-points): 13 s on 16 vCPUs (AMD EPYC).", "Together these used 12 vCPU-minutes."]}}